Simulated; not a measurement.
{"formula": "Sr2RhPdH6", "space_group": "I4/mmm", "property": "plasma frequency and Fermi velocity", "method": {"name": "r²SCAN", "program": "The DFT code and BoltzTraP2 26.3.1", "known_error": "In our tests on 28 metals, its plasma frequencies missed the measured ones by 13% in the median and were mostly too high, most of all in the magnets Fe and FeSn, at 1.7 and 2.6 times the measured."}, "notes": ["BoltzTraP2 interpolated the bands from 163 irreducible k-points. The sums over the Fermi surface are at 300 K, without spin–orbit coupling. The plasma frequency is Drude's, unscreened. All electrons are taken to have one mean free path λ, which isn't calculated. Correlations that make electrons heavier are left out."], "values": {"plasma_frequency_eV": 4.21, "rms_fermi_velocity_1e5_m_per_s": 7.84, "resistivity_times_mean_free_path_1e-16_ohm_m2": 22.2, "lowest_plasma_frequency_eV": 3.08, "highest_plasma_frequency_eV": 4.67, "resistivity_times_mean_free_path_along_best_axis_1e-16_ohm_m2": 17.7, "resistivity_times_mean_free_path_along_worst_axis_1e-16_ohm_m2": 46.1}, "structure": {"cell": {"a": 5.342, "c": 7.763}, "sites": [["Sr", "4d", 0, 0.5, 0.25], ["Rh", "2a", 0, 0, 0], ["Pd", "2b", 0, 0, 0.5], ["H", "4e", 0, 0, 0.2261], ["H", "8h", 0.2364, 0.2364, 0]], "relaxed_in": "r²SCAN", "starting_structure": "a calculated one from the Alexandria database"}, "ground_state": {"method": "r²SCAN", "program": "dft", "energy_above_hull_meV_per_atom": 0, "magnetic_order": "none"}, "notes_on_the_results": {"notes": ["The plasma frequency is 4.67 eV in the ab plane and 3.08 along c, with a root mean square of 4.21. On their own k-mesh, these sums have 0.12 states per eV and atom at the Fermi level.", "The resistivity times λ is 17.7 × 10⁻¹⁶ Ω m² in the ab plane and 46.1 along c, with a harmonic mean of 22.2."]}, "run_times": {"this_property": ["r²SCAN single point with band energies, 2 runs (10 atoms, 432 k-points): 6 s (bands at 75 k-points) and 8 s (bands at 163 k-points) on 4 vCPUs (AMD EPYC).", "r²SCAN single point with band energies (10 atoms, 432 k-points, bands at 320 k-points): 10 s on 16 vCPUs (Intel Xeon).", "BoltzTraP2, band interpolation and Boltzmann transport, 2 runs (10 atoms, 1 band): 4 s (75 irreducible k-points) and 4 s (163 irreducible k-points) on 4 vCPUs (AMD EPYC).", "Together these used 4.1 vCPU-minutes."]}}